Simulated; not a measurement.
{"formula": "Cu2GaAlO4", "space_group": "P-3m1", "property": "Raman spectrum", "method": {"name": "harmonic modes at Γ, from force constants, Born charges and Raman tensors by perturbation theory in r²SCAN, with Placzek's formula for a powder's areas at 532 nm and 300 K, off resonance", "program": "The DFT code, with our own scripts for the modes, their symmetries and their areas", "known_error": "In our tests on 40 insulators, half of 110 measured Raman lines were met within 1.4%, and nine in ten within 7%; the line of largest area was the one that is measured strongest in 8 of 10 crystals (whose spectra we took from memory), and no efficiency was set against a measured one."}, "notes": ["Strongest means of largest area. Widths aren't calculated, and a narrow line may stand taller.", "Only a few kinds of bond are examined in naming a mode's motion, so it may also stretch others.", "The remaining notes are on the crystal's structure and ground state.", "r²SCAN binds monovalent Cu in oxides too weakly against divalent Cu and the metal, by about 0.1 eV for each Cu atom in our test against measurement. So it makes Cu₂O unstable against CuO and Cu, though the real one is stable.", "r²SCAN puts Cu's and Ag's filled d levels too high, so such a compound's gap is typically 0.8 to 1.5 eV too narrow, and can close."], "caution": "Some of these results are doubtful; see the notes after them.", "structure": {"cell": {"a": 2.905, "c": 11.375}, "sites": [["Cu", "2d", "1/3", "2/3", 0.2534], ["Ga", "1a", 0, 0, 0], ["Al", "1b", 0, 0, 0.5], ["O", "2d", "1/3", "2/3", 0.0905], ["O", "2d", "1/3", "2/3", 0.4167]], "relaxed_in": "r²SCAN", "starting_structure": "a calculated one from the Open Quantum Materials Database"}, "values": {"lines_allowed_by_symmetry": 6, "strongest_line_cm-1": 791, "strongest_line_percent_of_area": 49, "strongest_line_efficiency_1e-9_per_cm_per_sr": 53, "total_efficiency_1e-9_per_cm_per_sr": 110, "lines": [{"frequency_cm-1": 106, "symmetry": "Eg", "area_percent_of_strongest": 4, "kinetic_energy_and_motion": "Cu 99%"}, {"frequency_cm-1": 264, "symmetry": "A1g", "area_percent_of_strongest": 11, "kinetic_energy_and_motion": "Cu 90%"}, {"frequency_cm-1": 387, "symmetry": "Eg", "area_percent_of_strongest": 32, "kinetic_energy_and_motion": "O 100%"}, {"frequency_cm-1": 425, "symmetry": "Eg", "area_percent_of_strongest": 15, "kinetic_energy_and_motion": "O 99%; stretches Al–O"}, {"frequency_cm-1": 746, "symmetry": "A1g", "area_percent_of_strongest": 44, "kinetic_energy_and_motion": "O 99%; stretches Cu–O"}, {"frequency_cm-1": 791, "symmetry": "A1g", "area_percent_of_strongest": 100, "kinetic_energy_and_motion": "O 91%; stretches Cu–O"}], "optical_modes_by_where_symmetry_allows_them": {"Raman": "3A1g + 3Eg", "infrared": "4A2u + 4Eu"}, "mean_electronic_permittivity": 5.35}, "ground_state": {"method": "r²SCAN", "program": "dft", "energy_above_hull_meV_per_atom": 10, "magnetic_order": "none"}, "notes_on_the_results": {"notes": ["In the vibration at 791 cm⁻¹, with the largest move of an atom taken as 0.1 Å, the first-order changes of length include −0.07 to +0.12 Å for Cu–O (1.85 to 1.86 Å long), −0.05 Å for Al–O (1.93 Å long) and +0.03 Å for Ga–O (1.97 Å long).", "For the three strongest lines, the sites with at least 15% of the kinetic energy are: O2 (69%) and O1 (22%) in the A1g line at 791 cm⁻¹; O1 (73%) and O2 (26%) in the A1g line at 746 cm⁻¹; O1 (93%) in the Eg line at 387 cm⁻¹. An element's sites are numbered in the structure's order.", "With a least direct gap of only 2.65 eV in r²SCAN, the Raman strengths are rough, and in our test a gap of 1.2 eV gave ZnO the wrong strongest line. They grow fast as a gap narrows, so any error in the gap shows in them, and a laser of 2.33 eV that is near the real gap, or above it, gives other strengths, by resonance.", "A separate calculation of its harmonic spectrum, by frozen waves, found no imaginary mode at its own wavevectors."]}, "run_times": {"this_property": ["r²SCAN DFPT Γ-point phonons, permittivity and Born charges with their ground state (8 atoms, 225 k-points, further k-points of its own for the field's response): 20 s on 16 vCPUs (AMD EPYC).", "r²SCAN DFPT Raman tensors and χ⁽²⁾ with their ground state (8 atoms, 128 k-points, further k-points of its own for the field's response): 24 s on 16 vCPUs (AMD EPYC).", "Together these used 12 vCPU-minutes."]}}